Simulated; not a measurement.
{"formula": "ZnAlON", "space_group": "Pmc2_1", "property": "point defect", "of": {"defect": "Li on Zn's site"}, "method": {"name": "DD-RSH-CAM supercell at one k-point, with the atoms held where r²SCAN left them after a search in PBEsol, and corrected for its size", "program": "VASP 6.6.1, with our DFT code for the band gap and the permittivities, and pydefect 0.10.1 for the correction", "known_error": "Four deep acceptors' levels were 0.4 to 1.2 eV deeper than measured."}, "notes": ["Charges from +1 to −1 were calculated, in a supercell of 64 atoms whose images lie 9.8 Å apart. There, at one mean-value k-point, away from Γ, VASP relaxed nine defect structures with PBEsol, and then, with r²SCAN, the best at each charge that the defect held. A relaxation stops, often at its first step in the second functional, once it is predicted to gain under 4 meV more in the first or 8 meV in the second, and that gain is counted. One that runs out of steps may have up to 50 meV left. The size correction (after Kumagai and Oba) uses a static permittivity of 8.4 to 10.0 by axis.", "Only the nearest neighbours are listed, so longer bonds may be left out.", "In our tests on nine oxides of Zn, Cd or main-group metals, DD-RSH-CAM's gap was always wider than the measured one, by 0.7 eV on average. So this gap may be too wide, and levels may lie nearer one edge or both than is given.", "The remaining notes are on the crystal's structure and ground state.", "The gap of an oxide of Zn, Cd, In or tetravalent Sn in r²SCAN is often half the real one."], "structure": {"cell": {"a": 3.146, "b": 5.514, "c": 5.084}, "sites": [["Zn", "2a", 0, 0.1504, 0], ["Al", "2b", 0.5, 0.3352, 0.4872], ["O", "2b", 0.5, 0.3609, 0.8456], ["N", "2a", 0, 0.1899, 0.3849]], "relaxed_in": "r²SCAN", "starting_structure": "a calculated one from the Open Quantum Materials Database"}, "values": {"host_band_gap_eV": 4.46, "stable_charges": [0, -1], "further_charges_may_be_stable": true, "transition_levels": [{"charges": "0/-1", "above_valence_band_eV": 1.81, "below_conduction_band_eV": 2.65}]}, "ground_state": {"method": "r²SCAN", "program": "our DFT code", "energy_above_hull_meV_per_atom": 0, "magnetic_order": "none"}, "notes_on_the_results": {"notes": ["VASP then ran DD-RSH-CAM on three of the defect's structures and on the perfect cell, with the atoms held. Those are the states that were stable in r²SCAN or might become so, and the hybrid hasn't tested any other charge. The valence-band top is the perfect cell's highest level, moved by r²SCAN's step from its k-point to the true top, and the gap of 4.5 eV is DD-RSH-CAM's by our DFT code. DD-RSH-CAM's share of exact exchange falls from 100% at short range to 24% at long range, which is the inverse of the crystal's electronic permittivity, and is half way between at 0.3 Å.", "As the Fermi level rises through the gap, the defect's charge goes from 0 to −1. (0/−1) lies 1.81 eV above the valence-band top and 2.65 eV below the conduction-band bottom. No positive state was found to be stable in the gap (but no starting structure put a second hole into the first one's distortion).", "Counting from the valence-band top, the study from r²SCAN's energies, in HSE06's gap of 3.4 eV, has (0/−1) at 1.28 eV. That puts (0/−1) 2.17 eV below HSE06's conduction-band bottom. That study's energy at a charge of 0 isn't plain r²SCAN's, whose self-interaction tends to spread a carrier. The trapped hole's energy is taken from its orbital, as calculated in the same structure without that carrier.", "At a charge of −1, it has 2 N at 2.02 Å and 2 O at 2.08 Å, where Zn had 2 N at 1.97 Å and 2 O at 2.11 Å. At a charge of 0, with one unpaired electron and 79% of the atoms' spin on one N, it has 2 O at 1.99 Å and 2 N at 1.99 to 2.38 Å, where Zn had 2 N at 1.97 Å and 2 O at 2.11 Å, and lies 0.3 Å off the site.", "With self-interaction taken out, the study in r²SCAN traps a hole 1.28 eV from the valence-band top, at a charge of 0. Methods can differ by half an eV or more on such a carrier, even on one structure."]}, "run_times": {"this_property": ["Our DFT code, r²SCAN DFPT permittivity and Born charges with their ground state (8 atoms, 168 k-points, further k-points of its own for the field's response): 9 s on 16 vCPUs (AMD EPYC).", "Our DFT code, RPA@r²SCAN dielectric matrix at one q-point with its ground state (8 atoms, 4 k-points, 792 empty bands, 150 eV screening cutoff): 19 s on 4 vCPUs (AMD EPYC).", "Our DFT code, DD-RSH-CAM single point (8 atoms, 108 k-points): 30 s on 16 vCPUs (AMD EPYC).", "Our DFT code, DD-RSH-CAM's screened stand-in single point with band energies (8 atoms, 108 k-points, bands at 4 k-points): 52 s on 16 vCPUs (AMD EPYC).", "Our DFT code, r²SCAN single point (8 atoms, 108 k-points): 6 s on 4 vCPUs (AMD EPYC).", "Our DFT code, HSE06 single point with band energies (8 atoms, 108 k-points, bands at 4 k-points): 34 s on 16 vCPUs (AMD EPYC).", "Our DFT code, r²SCAN single point with band energies (8 atoms, 250 k-points, bands at 4 k-points): 9 s on 4 vCPUs (AMD EPYC).", "Our DFT code, r²SCAN DFPT Γ-point phonons, permittivity and Born charges with their ground state (8 atoms, 168 k-points, further k-points of its own for the field's response): 18 s on 16 vCPUs (AMD EPYC).", "pydefect, finite-size charge corrections, 15 runs: 1 to 3 s each on 4 vCPUs (AMD EPYC), summing to 37 s.", "Its runs, timed or not, include those on the perfect crystal, and the semilocal search for the defect's structures."]}}